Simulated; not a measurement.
{"material": "I4/mmm HfH₂(101) on R-3m Bi(0001)", "family": "joints between two conductors", "design": {"substrate": "Bi", "film": "HfH2", "fit": 1}, "method": "One abrupt interface between two stoichiometric slabs in vacuum, at 0 K, with the film strained to the substrate. Indices are on the axes of each space group's standard setting. Each crystal was relaxed beforehand in r²SCAN+rVV10 in VASP. The learned potential PET-MAD ranked its faces and endings, and with D3 chose the arrangement, and but for magnetic metals and some other magnets set the film's thinning and inner displacements and each slab's far face, which DFT holds as they are. r²SCAN+rVV10 in our DFT code (PAW, 480 eV, dipole correction) relaxed up to 6 Å on each side of the interface, and the same atoms of each slab alone, for up to three pairs of endings. The values are those of the pair with the highest work of separation less the cost of its two cuts, which is the potential's less what the bare slabs gain in DFT.", "check_against_measurements": {"summary": "The works were compared with published values for 30 pairs. The 6 pairs of solid elements, whose values rest on estimated surface energies, were 0.27 J/m² off (root mean square), but the 24 of a metal on a carbide, nitride or boride, mostly measured as liquid drops and then raised by 28% (the median by which the solid metals' calculated surface energies exceed their liquids' measured surface tensions), were 1.3 J/m² too high on average, and their differences hardly beat predicting none (1.15 against 1.26 J/m²). The work functions of 41 faces, nearly all of elements, were 0.31 eV off, and 0.11 eV too low on average. Works between other compounds, and the distance, are unchecked. About a fifth of the library was added after this comparison: most of its magnets, ordered alloys and semimetals, every crystal of over 24 atoms, and those with Pr, Nd or a noble gas.", "properties": {"work of separation": {"bar": "missed, with an error in a change of 1.18 J/m², against a bar of 0.45 and 1.44 for predicting no change", "least_change_taken_as_resolved": "1.45 J/m²"}, "contact potential": {"bar": "missed, with an error in a change of 0.41 eV, against a bar of 0.30 and 0.82 for predicting no change", "least_change_taken_as_resolved": "0.45 eV"}}}, "warnings": ["Nothing tests how far the two crystals would react in time, or whether this interface could be grown. Other faces, endings or oxygen contents can give very different values."], "caution": "Some of these results are doubtful; see the notes after them.", "substrate": {"formula": "Bi", "space_group": "R-3m", "lattice_lengths_A": [4.524, 4.524, 12.052], "face": "(0001)", "cells_in_the_ending": 1, "outer_planes_before_relaxing": "Bi, Bi at 1.6 Å", "bare_work_function_eV": 4.12}, "film": {"formula": "HfH2", "space_group": "I4/mmm", "lattice_lengths_A": [3.45, 3.45, 4.309], "face": "(101)", "cells_in_the_ending": 1, "outer_planes_before_relaxing": "H, Hf at 0.7 Å, H at 1.3 Å, H at 2.7 Å", "on_the_relaxed_bare_face": "each element's outermost atom lies at a depth of 0.0 Å for H and 0.9 Å for Hf", "note": "The lattice lengths are the unstrained crystal's, and the bare levels the strained film's.", "bare_work_function_eV": 3.72}, "fit": "11 cells of HfH₂(101) on 6 of Bi(0001), with [12-1] along [1-210], in 106.3 Å² and 168 atoms; the film is strained by +4.0% and −2.4% in the plane and −0.3% along its normal", "values": {"work_of_separation_J_per_m2": 0.8, "shortest_distance_across_A": 2.65, "contact_potential_eV": -0.4}, "standard_errors": {}, "definitions": {"work_of_separation_J_per_m2": "The energy to part the interface into two relaxed slabs, with the film still strained.", "shortest_distance_across_A": "The shortest distance between an atom of the substrate and one of the film.", "contact_potential_eV": "The film's work function less the substrate's, on the bare faces that join."}, "search": ["the learned potential PET-MAD, with D3's dispersion, relaxed 32 placings, and has a work of separation of 0.89 J/m² for this one", "Bi ends, before relaxing and in one cell of its face, in Bi, Bi at 1.6 Å", "HfH₂ ends, before relaxing and in one cell of its face, in H, Hf at 0.7 Å, H at 1.3 Å, H at 2.7 Å"], "other_endings": [], "bonding": "shortest distance across 2.65 Å (H–Bi, the film's atom first); contacts within 1.17 times their covalent radii and 0.7 Å of both atoms' shortest: Hf–Bi 5.6 per nm² at 3.03–3.20 Å", "structure": {"cell_A": [[-9.047, 0.0, 0.0], [2.262, -11.753, 0.0], [0.0, 0.0, 35.84]], "symbols": "Bi Bi Bi Bi Bi Bi Bi Bi Bi Bi Bi Bi Bi Bi Bi Bi Bi Bi Bi Bi Bi Bi Bi Bi Bi Bi Bi Bi Bi Bi Bi Bi Bi Bi Bi Bi H Hf H H Hf H H Hf H H Hf H H Hf H H Hf H H Hf H H Hf H H Hf H H Hf H H Hf H H Hf H H Hf H H Hf H H Hf H H Hf H H Hf H H Hf H H Hf H H Hf H H Hf H H Hf H H Hf H H Hf H H Hf H H Hf H H Hf H H Hf H H Hf H H Hf H H Hf H H Hf H H Hf H H Hf H H Hf H H Hf H H Hf H H Hf H H Hf H H Hf H H Hf H H Hf H H Hf H H Hf H", "substrate_atoms": 36, "positions_from_the_learned_potential_A": [[-4.53, -5.22, 7.13], [-2.27, -3.91, 8.73], [-2.26, -6.53, 11.27], [-4.51, -5.21, 12.87], [-0.02, -7.92, 15.29], [-2.35, -6.53, 16.69], [-6.79, -1.3, 7.13], [-2.27, -11.75, 8.73], [-4.53, -2.61, 11.27], [-6.78, -1.33, 12.88], [-2.18, -3.87, 15.26], [-4.53, -2.72, 16.91], [-0.01, -5.22, 7.13], [-6.79, -3.91, 8.73], [-6.79, -6.53, 11.27], [-0.0, -5.22, 12.91], [-4.59, -7.8, 15.09], [-6.81, -6.55, 16.87], [-2.27, -1.3, 7.13], [2.25, -11.75, 8.73], [-0.0, -2.61, 11.27], [-2.27, -1.29, 12.88], [-6.76, -3.95, 15.17], [0.14, -2.47, 16.74], [-2.27, -9.14, 7.13], [-0.01, -7.83, 8.73], [-0.0, -10.45, 11.27], [-2.28, -9.15, 12.91], [2.26, -11.73, 15.02], [0.08, -10.61, 16.79], [-6.79, -9.14, 7.13], [-4.53, -7.83, 8.73], [-4.53, -10.45, 11.27], [-6.79, -9.14, 12.86], [-4.63, -0.03, 15.36], [-4.7, -10.33, 16.77], [-3.57, -1.76, 28.71], [-4.71, -3.24, 27.9], [-2.61, -0.49, 27.24], [-4.87, -3.42, 25.89], [-2.76, -0.66, 25.17], [-3.93, -2.17, 24.51], [-2.89, -0.81, 23.16], [-4.07, -2.31, 22.51], [-5.24, -3.81, 21.79], [-4.19, -2.45, 20.46], [-5.17, -0.77, 19.78], [-3.23, -1.16, 19.08], [-3.77, -4.97, 28.71], [-4.92, -6.44, 27.9], [-2.82, -3.69, 27.24], [-5.07, -6.63, 25.89], [-2.96, -3.86, 25.17], [-4.13, -5.37, 24.51], [-3.11, -4.01, 23.16], [-4.28, -5.52, 22.49], [-5.46, -7.02, 21.8], [-4.41, -5.66, 20.44], [-5.36, -3.93, 19.74], [-3.41, -4.39, 19.09], [-3.98, -8.18, 28.71], [-5.12, -9.65, 27.9], [-3.02, -6.9, 27.24], [-5.28, -9.83, 25.89], [-3.17, -7.07, 25.17], [-4.34, -8.58, 24.51], [-3.31, -7.22, 23.16], [-4.49, -8.73, 22.5], [-5.65, -10.23, 21.79], [-4.64, -8.86, 20.45], [-5.6, -7.16, 19.75], [-3.69, -7.62, 19.07], [-0.48, -0.7, 28.71], [-1.63, -2.17, 27.9], [-6.31, -11.17, 27.24], [-1.78, -2.36, 25.89], [-6.46, -11.34, 25.17], [-0.84, -1.1, 24.51], [-6.6, -11.49, 23.16], [-0.99, -1.25, 22.5], [-2.16, -2.75, 21.8], [-1.13, -1.37, 20.44], [0.18, -11.42, 19.74], [-0.16, -0.1, 19.02], [-0.69, -3.9, 28.71], [-1.83, -5.37, 27.9], [0.27, -2.63, 27.24], [-1.99, -5.56, 25.89], [0.12, -2.8, 25.17], [-1.05, -4.3, 24.51], [-0.02, -2.95, 23.16], [-1.21, -4.46, 22.51], [-2.37, -5.96, 21.8], [-1.36, -4.62, 20.47], [-2.29, -2.9, 19.79], [-0.4, -3.37, 19.23], [-0.9, -7.11, 28.71], [-2.04, -8.58, 27.9], [0.06, -5.83, 27.24], [-2.2, -8.77, 25.89], [-0.08, -6.0, 25.17], [-1.25, -7.51, 24.51], [-0.22, -6.15, 23.17], [-1.4, -7.65, 22.51], [-2.57, -9.16, 21.82], [-1.53, -7.78, 20.45], [-2.52, -6.13, 19.73], [-0.53, -6.51, 19.09], [-1.1, -10.31, 28.71], [-4.51, -0.03, 27.9], [-0.14, -9.04, 27.24], [-4.66, -0.22, 25.89], [-0.29, -9.21, 25.17], [-1.46, -10.72, 24.51], [-0.42, -9.35, 23.16], [-1.6, -10.87, 22.51], [-5.03, -0.61, 21.8], [-1.72, -11.01, 20.46], [-2.72, -9.3, 19.82], [-0.84, -9.66, 19.17], [-4.19, -11.38, 28.71], [-7.59, -1.1, 27.9], [-3.23, -10.1, 27.24], [-7.75, -1.29, 25.89], [-3.37, -10.28, 25.17], [-6.81, -0.03, 24.51], [-3.51, -10.43, 23.16], [-6.96, -0.18, 22.49], [-8.13, -1.68, 21.8], [-7.09, -0.33, 20.44], [-5.78, -10.39, 19.73], [-3.8, -10.81, 19.22], [-6.65, -2.83, 28.71], [-7.8, -4.31, 27.9], [-5.69, -1.56, 27.24], [-7.95, -4.49, 25.89], [-5.84, -1.73, 25.17], [-7.01, -3.24, 24.51], [-5.98, -1.87, 23.16], [-7.15, -3.38, 22.5], [0.72, -4.89, 21.83], [-7.29, -3.5, 20.46], [-8.29, -1.84, 19.73], [-6.37, -2.22, 19.12], [-6.86, -6.04, 28.71], [1.05, -7.51, 27.9], [-5.9, -4.76, 27.24], [0.89, -7.7, 25.89], [-6.05, -4.93, 25.17], [-7.22, -6.44, 24.51], [-6.18, -5.08, 23.16], [-7.36, -6.59, 22.52], [0.52, -8.09, 21.8], [-7.49, -6.73, 20.47], [0.57, -5.03, 19.84], [-6.56, -5.38, 19.21], [-7.06, -9.24, 28.71], [0.84, -10.72, 27.9], [-6.11, -7.97, 27.24], [0.68, -10.9, 25.89], [-6.25, -8.14, 25.17], [1.62, -9.65, 24.51], [-6.39, -8.29, 23.16], [1.48, -9.8, 22.5], [0.31, -11.29, 21.8], [1.37, -9.93, 20.44], [0.39, -8.23, 19.78], [-6.74, -8.67, 19.07]], "relaxed_positions_A": [[-4.53, -5.22, 7.13], [-2.27, -3.91, 8.73], [-2.26, -6.53, 11.27], [-4.52, -5.19, 12.88], [-0.01, -7.96, 15.42], [-2.34, -6.51, 16.8], [-6.79, -1.3, 7.13], [-2.27, -11.75, 8.73], [-4.53, -2.61, 11.27], [-6.77, -1.3, 12.88], [-2.16, -3.84, 15.33], [-4.58, -2.78, 16.93], [-0.01, -5.22, 7.13], [-6.79, -3.91, 8.73], [-6.79, -6.53, 11.27], [-0.01, -5.2, 12.9], [-4.52, -7.84, 15.1], [-6.74, -6.57, 16.89], [-2.27, -1.3, 7.13], [2.25, -11.75, 8.73], [-0.0, -2.61, 11.27], [-2.29, -1.28, 12.89], [-6.82, -4.01, 15.18], [0.15, -2.41, 16.81], [-2.27, -9.14, 7.13], [-0.01, -7.83, 8.73], [-0.0, -10.45, 11.27], [-2.27, -9.13, 12.9], [2.24, -11.75, 15.0], [0.05, -10.67, 16.83], [-6.79, -9.14, 7.13], [-4.53, -7.83, 8.73], [-4.53, -10.45, 11.27], [-6.81, -9.11, 12.86], [-4.71, -0.1, 15.45], [-4.77, -10.33, 16.82], [-3.51, -1.69, 28.73], [-4.65, -3.16, 27.92], [-2.55, -0.41, 27.27], [-4.81, -3.35, 25.91], [-2.7, -0.58, 25.19], [-3.87, -2.09, 24.53], [-2.88, -0.79, 23.18], [-4.07, -2.31, 22.53], [-5.24, -3.8, 21.82], [-4.18, -2.44, 20.48], [-5.17, -0.75, 19.86], [-3.21, -1.14, 19.13], [-3.72, -4.89, 28.73], [-4.86, -6.37, 27.92], [-2.76, -3.62, 27.27], [-5.02, -6.55, 25.91], [-2.9, -3.79, 25.19], [-4.08, -5.3, 24.53], [-3.1, -3.99, 23.18], [-4.28, -5.51, 22.52], [-5.45, -7.0, 21.82], [-4.41, -5.64, 20.47], [-5.36, -3.93, 19.81], [-3.4, -4.37, 19.14], [-3.92, -8.1, 28.73], [-5.06, -9.57, 27.92], [-2.96, -6.82, 27.27], [-5.22, -9.76, 25.91], [-3.11, -6.99, 25.19], [-4.28, -8.5, 24.53], [-3.3, -7.2, 23.18], [-4.49, -8.72, 22.53], [-5.66, -10.22, 21.82], [-4.65, -8.84, 20.48], [-5.61, -7.13, 19.79], [-3.68, -7.6, 19.14], [-0.43, -0.62, 28.73], [-1.57, -2.09, 27.92], [-6.25, -11.1, 27.27], [-1.73, -2.28, 25.91], [-6.4, -11.27, 25.19], [-0.79, -1.02, 24.53], [-6.59, -11.47, 23.18], [-0.98, -1.23, 22.52], [-2.16, -2.73, 21.84], [-1.12, -1.35, 20.47], [0.18, -11.41, 19.79], [-0.14, -0.08, 19.07], [-0.63, -3.83, 28.73], [-1.77, -5.3, 27.92], [0.33, -2.55, 27.27], [-1.93, -5.48, 25.91], [0.18, -2.72, 25.19], [-0.99, -4.23, 24.53], [-0.01, -2.92, 23.18], [-1.2, -4.45, 22.54], [-2.37, -5.94, 21.84], [-1.35, -4.61, 20.51], [-2.28, -2.89, 19.87], [-0.39, -3.36, 19.24], [-0.84, -7.03, 28.73], [-1.98, -8.5, 27.92], [0.12, -5.75, 27.27], [-2.14, -8.69, 25.91], [-0.03, -5.93, 25.19], [-1.2, -7.43, 24.53], [-0.21, -6.13, 23.19], [-1.39, -7.64, 22.53], [-2.57, -9.14, 21.86], [-1.52, -7.78, 20.48], [-2.51, -6.12, 19.8], [-0.53, -6.49, 19.13], [-1.04, -10.24, 28.73], [-4.45, 0.04, 27.92], [-0.08, -8.96, 27.27], [-4.61, -0.14, 25.91], [-0.23, -9.13, 25.19], [-1.4, -10.64, 24.53], [-0.41, -9.33, 23.18], [-1.59, -10.85, 22.53], [-5.04, -0.6, 21.84], [-1.72, -10.99, 20.5], [-2.72, -9.29, 19.9], [-0.84, -9.65, 19.19], [-4.13, -11.3, 28.73], [-7.53, -1.02, 27.92], [-3.17, -10.03, 27.27], [-7.69, -1.21, 25.91], [-3.32, -10.2, 25.19], [-6.75, 0.05, 24.53], [-3.5, -10.4, 23.19], [-6.95, -0.17, 22.52], [-8.13, -1.66, 21.82], [-7.09, -0.33, 20.47], [-5.76, -10.38, 19.79], [-3.79, -10.8, 19.24], [-6.6, -2.76, 28.73], [-7.74, -4.23, 27.92], [-5.64, -1.48, 27.27], [-7.9, -4.42, 25.91], [-5.78, -1.65, 25.19], [-6.95, -3.16, 24.53], [-5.97, -1.85, 23.18], [-7.15, -3.36, 22.53], [0.72, -4.87, 21.86], [-7.28, -3.5, 20.49], [-8.28, -1.84, 19.78], [-6.36, -2.19, 19.14], [-6.8, -5.96, 28.73], [1.1, -7.44, 27.92], [-5.84, -4.69, 27.27], [0.95, -7.62, 25.91], [-5.99, -4.86, 25.19], [-7.16, -6.37, 24.53], [-6.18, -5.06, 23.18], [-7.35, -6.58, 22.53], [0.51, -8.09, 21.82], [-7.49, -6.72, 20.49], [0.57, -5.02, 19.91], [-6.56, -5.35, 19.23], [-7.01, -9.17, 28.73], [0.9, -10.64, 27.92], [-6.05, -7.89, 27.27], [0.74, -10.83, 25.91], [-6.19, -8.06, 25.19], [1.68, -9.57, 24.53], [-6.38, -8.27, 23.18], [1.48, -9.79, 22.52], [0.32, -11.28, 21.83], [1.37, -9.92, 20.47], [0.38, -8.23, 19.83], [-6.72, -8.65, 19.12]], "largest_force_eV_per_A": 0.033}, "notes_on_the_results": {"warnings": ["Bi has few states at its Fermi level, which its faces, strain or doping can therefore move, and it's calculated without spin–orbit coupling."]}, "run_times": ["structure search with the learned potential PET-MAD and D3 (168 atoms): 218 s on 16 vCPUs (AMD EPYC).", "r²SCAN+rVV10 relaxation of a slab in our DFT code, 3 runs (36 to 168 atoms): 82 to 358 s each on 16 vCPUs (Intel Xeon).", "r²SCAN+rVV10 single point of a slab in our DFT code (168 atoms): 441 s on 60 vCPUs (AMD EPYC).", "r²SCAN+rVV10 single point of a slab in our DFT code, 2 runs (36 to 132 atoms): 209 to 691 s each on 16 vCPUs (Intel Xeon)."]}